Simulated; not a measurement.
{"formula": "Ba2Bi2O2Se3", "space_group": "C2/m", "property": "large polarons", "method": {"name": "r²SCAN+rVV10, by Fröhlich's model and Feynman's solution of it, from the band masses, the Born charges and the vibrations at Γ, with the response to a field in r²SCAN", "program": "dft", "known_error": "In our tests on six simple semiconductors and halides, the electrons' coupling lay within 20% of the value that follows from measurements in five (listed by Devreese, arXiv:cond-mat/0004497) and was half of it in CuCl (whose measured phonon we took from memory), and holes, edges of d or f bands and compounds of Pb, Bi or Po weren't tested."}, "notes": ["Spin–orbit coupling is left out. Where an edge is made of the levels of Bi or Se, other than s levels, it can change that carrier's mass severalfold, and the other values change with the mass.", "Masses are in electron masses, at the polar phonons' energy from each band edge, and α is the Fröhlich coupling. The model leaves out short-range forces, which can trap a carrier whatever its α.", "Here k is in the reciprocal vectors of the cell that is given.", "The remaining notes are on the crystal's structure and ground state.", "Without spin–orbit coupling, the gap in r²SCAN+rVV10 of a compound of Pb, Bi or Po can be far wider than the real one, as it is in PbTe and Bi₂Te₃.", "With spin–orbit coupling a gap in r²SCAN+rVV10 is usually too narrow, so it needn't be nearer the real one than the gap without."], "values": {"electron_frohlich_coupling": 2.09, "electron_polaron_binding_meV": 52, "electron_polaron_mass_m_e": 0.77, "hole_frohlich_coupling": null, "hole_polaron_binding_meV": null, "hole_polaron_mass_m_e": null, "mean_longitudinal_polar_phonon_meV": 24}, "structure": {"cell": {"a": 13.905, "b": 4.18, "c": 9.781, "beta": 123.6}, "sites": [["Ba", "4i", 0.0989, 0, 0.3963], ["Bi", "4i", 0.3135, 0, 0.8668], ["O", "4i", 0.3138, 0, 0.6543], ["Se", "2a", 0, 0, 0], ["Se", "4i", 0.3611, 0, 0.2709]], "relaxed_in": "r²SCAN+rVV10", "starting_structure": "a measured one from the Crystallography Open Database"}, "ground_state": {"method": "r²SCAN+rVV10", "program": "dft", "energy_above_hull_meV_per_atom": 0, "magnetic_order": "none"}, "notes_on_the_results": {"notes": ["ε∞ is 8.07 and ε₀ is 39.2, and 1/ε∞ − 1/ε₀, as a mean over directions, is 0.0958. The longitudinal polar modes that screen most lie between 13 and 64 meV. One mean stands for them only roughly.", "Electrons, at the zone-boundary point k = (1, 0, −0.5): the conductivity mass is 0.37, and α uses ⟨√m⟩² = 0.76. Summed over the polar modes, α is 2.09, and with a mean phonon of 24 meV the length √(ħ/2mω) is 14.4 Å. The polaron is bound by 51.8 meV, and its mass is 0.77. With the band's anisotropy, the coupling adds to the polaron's mass, to first order, as α = 3.65 would in a round band. By direction and band, the masses run from about 0.13 to 4.6 or more, so one mass stands for them only roughly.", "Holes, at the zone-boundary point k = (1, 0, 0): the conductivity mass is 0.57, and α uses ⟨√m⟩² = 0.62. Summed over the polar modes, α is 1.90, and with a mean phonon of 24 meV the length √(ħ/2mω) is 16.0 Å. The polaron is bound by 46.5 meV, and its mass is 0.85. By direction and band, the masses run from about 0.31 to 1.1 or more, so one mass stands for them only roughly. None of these numbers for the holes counts as a value, since in r²SCAN+rVV10 another valley at a point near k = (0, 0.25, 0.5), or a flat stretch of the band, lies within 0.05 eV of their edge, and the model leaves that out.", "Each band within 0.12 eV of an edge is calculated out to 0.4 Å⁻¹ from it, and interpolated smoothly between the calculated directions. The conductivity mass is from the carriers' mean squared speed in those bands, by Boltzmann's weights. Their kT is set to two fifths of the phonons' energy, so that a parabolic band's current would be carried at that energy.", "For the coupling and the range of masses, a band is taken as a parabola in each direction, which understates α and the polaron's mass where it flattens further out. Where it doesn't reach the phonons' energy, the parabola is fitted where it comes nearest to that, and is rough. In the coupling, a split-off band counts by its Boltzmann factor at 300 K, or is left out if it's over 0.04 eV away and flat in some direction. A polaron's mass is the conductivity mass times the factor that Feynman's whole solution gives for the ellipsoid that best fits its band.", "The remaining notes are on the crystal's structure and ground state.", "The crystal's relaxation began in space group P2_1/c with 18 atoms in the primitive cell, and ended within 0.03 Å of the higher symmetry of space group C2/m."]}, "run_times": {"this_property": ["r²SCAN+rVV10 finite-difference Γ-point phonons with their ground state (9 atoms, 81 k-points): 65 s on 16 vCPUs (AMD EPYC).", "r²SCAN DFPT permittivity and Born charges with their ground state (9 atoms, 81 k-points, further k-points of its own for the field's response): 65 s on 16 vCPUs (AMD EPYC).", "r²SCAN+rVV10 single point with band energies, 2 runs (9 atoms, 48 k-points, bands at 105 k-points): 10 to 11 s each on 16 vCPUs (AMD EPYC).", "r²SCAN+rVV10 single point with band energies, 4 runs (9 atoms, 48 k-points): from 13 s (bands at 15 k-points) to 27 s (bands at 169 k-points) on 4 vCPUs, summing to 67 s.", "Together these used 45 vCPU-minutes."]}}